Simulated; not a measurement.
{"defect": "Si in place of Hf", "place": "2.5 Å from the electrode's outer plane at interface 1", "stack": "monoclinic HfO₂(001) between TaN(001) electrodes", "series": ["Si in place of the oxide's cation, in a stack of monoclinic HfO₂(001) between TaN(001) electrodes, by its depth", "Impurities in place of the oxide's cation at interface 1, in a stack of monoclinic HfO₂(001) between TaN(001) electrodes, by the element", "Si in place of the oxide's cation at the interface, for monoclinic HfO₂ between electrodes, by the electrode"], "model": "The clean cell has 310 atoms and an area of 132 Å², with sides of 11.5 and 11.6 Å. It repeats the electrode and the oxide with no vacuum, so it's a shorted capacitor with two interfaces, whose outer planes of metal are 19.0 Å apart. The electrode is 5 atomic planes of stoichiometric rock-salt TaN(001). It's strained by +3.4% and +2.0% in the plane, to fit the oxide, which has r²SCAN's lattice. The oxide has its exact formula, with no further oxygen for the electrode. From interface 1 to 2, its planes of 10 cations have 12, 18, 20, 20, 20, 19 and 11 O atoms before, between and after them. The electrode has drawn O outwards, so that the oxide's outer layers are rebuilt and have O vacancies of their own. The learned potential PET-MAD annealed its faces from 2200 K, with springs that kept the electrode whole and the layers from mixing. r²SCAN took the lowest of 2 such stacks, tried 28 local disturbances on it (none of the last round lowered it by over 0.06 eV), and relaxed its atoms and period. It is one model, and a real interface has many structures. ", "method": "Plane-wave PAW DFT, with waves that fade out about a cutoff of 510 eV and end at 561, a shifted 2×2×1 k-mesh and 0.2 eV of Gaussian smearing, extrapolated to none. The meta-GGA r²SCAN relaxed all the atoms. The screened hybrid HSE06, the meta-GGA LAK and the GGA PBEsol are single points on its structures. Each functional's last run had a search for lower electronic states, and a free spin unless a note says otherwise. A hybrid gives the oxide the widest gap of these, and is the least suited to the metal. The learned potential PET-MAD relaxed 42 starts at this site. r²SCAN relaxed 3 of the resulting forms. Before r²SCAN's lowest form was chosen, another learned potential relaxed 64 distortions of the best so far, and r²SCAN relaxed 3 of the new forms that it gave. The lattice is the clean stack's. Every formation energy includes r²SCAN's step to a 4×4×1 mesh, which is +0.00 eV. The oxide's band edges are its bulk's in the same functional, lined up by the potential at its inner atoms. The cell is neutral, so any charge on the defect comes from the electrodes, whose Fermi level sets it. Every value is for this cell's 7.5 × 10¹³ defects per cm², with no correction to a lone defect. Inside the oxide that density favours smaller charges, lowers a positive defect's levels and raises a negative one's. No value has vibrations or temperature.", "known_errors": "Against 10 measured barriers for electrons, in stacks with stoichiometric interfaces, HSE06 was 1.34 eV off on average (42% of their size), mostly too low. That failed our check, as it did no better between like cases than predicting no change. Against 8 measured barriers for electrons, in stacks with oxidised interfaces, HSE06 was 0.80 eV off on average (25% of their size), mostly too low. That failed our check, as it did no better between like cases than predicting no change. A defect's shift of the barrier had the measured sign in 9 of 9 cases in HSE06, as a median over sites, though 7 of those medians were under 0.1 eV. No formation energy or size of a shift was checked. Where this model's barriers differ from a real gate's, a defect inside the oxide can take another charge there, and its energy differs by about its charge times that. In r²SCAN, doubling the cell's area (at one k-point) lowered the formation energies of charged defects inside the oxide by 0.07 to 0.21 eV in HfO₂ (four cases, averaging 3.5% of their mean size) and by 0.4 to 0.5 eV in SiO₂ (three, 23%). It moved two in amorphous Al₂O₃ by −0.1 and +0.7 eV, the second of which had rebuilt the small cell's glass, and two at an interface by up to 0.06 eV. A harder search, from other random starts, agreed within 0.02 eV in 22 of 23 sampled cases, and lowered one O vacancy in a glass by 1.4 eV (23%). Both used only PET-MAD. Further starts from another learned potential lowered 5 of 50 cases by over 0.1 eV, by a median of 0.4 eV (19%) and up to 4.8, and the method says whether this case had those. No search annealed, so a lower form can still be missed, above all in a glass.", "notes": ["In r²SCAN the bonding also changed over 5 Å from the defect (N91–Ta102 and N92–Ta102), which is particular to this model, and the bands' shifts include that dipole.", "The clean oxide has filled states of its own in its gap, 0.5 eV under the Fermi level in r²SCAN."], "conventions": "A formation energy exchanges atoms with Si and hcp Hf. A solid element has its r²SCAN structure and no spin, and a hybrid's energy for a metal is a doubtful zero. Edges and peaks count from the Fermi level, and the near atoms' places from the defect, with z rising through the oxide from interface 1 to 2. The barrier runs from the Fermi level to the oxide's conduction edge. The bands' shift fades towards a far electrode because the two are shorted. The barrier's shift follows that of the bands back to the nearer interface, and a positive one raises the electrode's effective work function. A peak is one in the density of Kohn–Sham states on the oxide's atoms near the defect, between −5 and +2.8 eV, and isn't a charge transition level. An orbital of both spins that lay wholly on those atoms would count as two states.", "the_site_in_the_clean_stack_in_r²SCAN": [{"atom": "Hf141", "bonds_angstrom": ["O 2.02", "O 2.13", "O 2.16", "O 2.19", "N 2.23", "O 2.36", "O 2.64"], "bader_charge": 2.65}], "formation_energy_eV": {"HSE06": 3.51, "LAK": 3.68, "r²SCAN": 3.62, "PBEsol": 3.29}, "shift_of_that_barrier_eV": {"HSE06": 0.09, "LAK": 0.06, "r²SCAN": 0.06, "PBEsol": 0.05}, "agreement_of_the_functionals": {"formation_energy": "the same sign in all, with a spread of 0.39 eV, or 11% of its mean size", "shift_of_the_barrier": "the same sign in all, with a spread of 0.04 eV, or 62% of its mean size"}, "relaxed_structure": {"r²SCAN": {"bonds_angstrom": {"Si311": {"O155": 1.65, "O131": 1.66, "O161": 1.67, "N113": 1.76}}, "new_bonds_between_host_atoms_angstrom": {"N91–Ta102": 2.2, "N92–Ta102": 2.33}, "broken_bonds_angstrom": {"Ta95–N113": 3.06}, "largest_move_of_a_host_atom_angstrom": {"within 5 Å": 0.75}, "near_atoms_angstrom": {"Si311": [0.0, 0.0, 0.0], "O155": [1.62, -0.11, -0.25], "O131": [-0.61, 1.48, -0.45], "O161": [-0.28, 0.04, 1.64], "N113": [-0.53, -1.52], "Ta117": [1.47, -0.29, -2.55], "Ta118": [-0.89, 1.36, -2.56], "O140": [0.32, -3.05, -0.55], "Hf175": [1.1, 0.88, 2.93], "O160": [0.57, 2.66, 1.79], "O137": [-3.17, -0.72, -0.37], "O156": [-1.85, -2.03, 1.81], "Hf146": [-1.05, 3.23, 0.46], "N107": [1.22, 1.89, -2.63], "Ta124": [-0.22, -2.64, -2.41], "O152": [-2.72, 2.13, 1.06], "Ta125": [-2.56, -0.93, -2.42]}}}, "other_minima_without_the_electronic_search": {"r²SCAN": [{"eV_higher": 0.08, "bonded_to": "three O and one N"}, {"eV_higher": 0.12, "bonded_to": "three O and one N"}, {"eV_higher": 0.63, "bonded_to": "two O and one N"}, {"eV_higher": 0.84, "bonded_to": "two O"}]}, "electrons": {"HSE06": {"oxide_edges_nearest_the_defect_in_the_clean_stack_eV": {"valence": -4.73}, "those_edges_as_the_layer_of_defects_shifts_them_eV": {"valence": -4.58, "conduction": 1.11}, "peaks_that_it_adds_in_that_gap": "none found", "bader_electrons_gained_by_the_electrode": 0.12, "bader_charges": {"Si311": 3.2, "O155": -1.56, "O131": -1.53, "O161": -1.54, "N113": -1.89}, "their_changes_from_the_clean_stack": {"O155": -0.2, "O131": -0.14, "O161": -0.17, "N113": -0.08}, "spin_on_the_near_atoms_muB": 0.0, "shift_of_the_oxide's_bands_eV_by_distance_from_that_interface": {"4 Å": 0.15, "7 Å": 0.08, "10 Å": 0.06, "12 Å": 0.05, "15 Å": 0.05}}, "LAK": {"oxide_edges_nearest_the_defect_in_the_clean_stack_eV": {"valence": -4.11}, "those_edges_as_the_layer_of_defects_shifts_them_eV": {"valence": -3.99, "conduction": 0.82}, "peaks_that_it_adds_in_that_gap": "none found", "bader_electrons_gained_by_the_electrode": 0.14, "bader_charges": {"Si311": 3.25, "O155": -1.58, "O131": -1.54, "O161": -1.55, "N113": -1.94}, "their_changes_from_the_clean_stack": {"O155": -0.21, "O131": -0.15, "O161": -0.18, "N113": -0.07}, "spin_on_the_near_atoms_muB": 0.0, "shift_of_the_oxide's_bands_eV_by_distance_from_that_interface": {"4 Å": 0.12, "7 Å": 0.05, "10 Å": 0.04, "12 Å": 0.03, "15 Å": 0.03}}, "r²SCAN": {"oxide_edges_nearest_the_defect_in_the_clean_stack_eV": {"valence": -3.94}, "those_edges_as_the_layer_of_defects_shifts_them_eV": {"valence": -3.81, "conduction": 0.77}, "peaks_that_it_adds_in_that_gap": "none found", "bader_electrons_gained_by_the_electrode": 0.15, "bader_charges": {"Si311": 3.21, "O155": -1.55, "O131": -1.52, "O161": -1.53, "N113": -1.87}, "their_changes_from_the_clean_stack": {"O155": -0.21, "O131": -0.16, "O161": -0.18, "N113": -0.09}, "spin_on_the_near_atoms_muB": 0.0, "shift_of_the_oxide's_bands_eV_by_distance_from_that_interface": {"4 Å": 0.12, "7 Å": 0.05, "10 Å": 0.04, "12 Å": 0.03, "15 Å": 0.03}}, "PBEsol": {"oxide_edges_nearest_the_defect_in_the_clean_stack_eV": {"valence": -3.51}, "those_edges_as_the_layer_of_defects_shifts_them_eV": {"valence": -3.4, "conduction": 0.58}, "peaks_that_it_adds_in_that_gap": "none found", "bader_electrons_gained_by_the_electrode": 0.16, "bader_charges": {"Si311": 3.1, "O155": -1.5, "O131": -1.47, "O161": -1.48, "N113": -1.78}, "their_changes_from_the_clean_stack": {"O155": -0.22, "O131": -0.16, "O161": -0.19, "N113": -0.09}, "spin_on_the_near_atoms_muB": 0.0, "shift_of_the_oxide's_bands_eV_by_distance_from_that_interface": {"4 Å": 0.11, "7 Å": 0.04, "10 Å": 0.03, "12 Å": 0.03, "15 Å": 0.02}}}, "run_times": ["search of the defect's forms with the learned potential PET-MAD (310 atoms): 775 s on 16 vCPUs (AMD EPYC).", "relaxation with r²SCAN (310 atoms): 14 s on one H200.", "single point with r²SCAN, 2 runs (310 atoms): 575 to 1,690 s each on 32 vCPUs (AMD EPYC).", "relaxation with r²SCAN, 6 runs (310 atoms): 546 to 2,514 s each on 32 vCPUs (AMD EPYC 9755, Intel Xeon).", "relaxations with a learned potential, and not DFT (310 atoms): 12 s on one shared H100.", "single point with r²SCAN, 2 runs (310 atoms): 30 to 91 s each on one H100.", "relaxation with r²SCAN (310 atoms): 32 s on one H100.", "single point with HSE06 (310 atoms): 318 s on one H200.", "single point with HSE06 (310 atoms): 390 s on one H100.", "single point with LAK (310 atoms): 2,741 s on 32 vCPUs (AMD EPYC).", "single point with LAK (310 atoms): 112 s on one H100.", "single point with PBEsol, 2 runs (310 atoms): 1,035 to 1,755 s each on 32 vCPUs (AMD EPYC, Intel Xeon)."]}